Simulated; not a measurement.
{"formula": "Ba4NiFe3O12", "space_group": "R-3m", "property": "plasma frequency and Fermi velocity", "method": {"name": "r²SCAN+U (U = 2.4 eV on Ni and 2.5 eV on Fe)", "program": "The DFT code and BoltzTraP2 26.3.1", "known_error": "In our tests on 28 metals, its plasma frequencies missed the measured ones by 13% in the median and were mostly too high, most of all in the magnets Fe and FeSn, at 1.7 and 2.6 times the measured."}, "notes": ["BoltzTraP2 interpolated the bands from 213 irreducible k-points. The sums over the Fermi surface are at 300 K, without spin–orbit coupling. The plasma frequency is Drude's, unscreened. All electrons are taken to have one mean free path λ, which isn't calculated. Correlations that make electrons heavier are left out.", "These figures depend on the U, and this method can leave a real Mott insulator metallic.", "These are the figures of the magnetic order that is given, and can change much with that order.", "The remaining notes are on the crystal's structure and ground state.", "r²SCAN+U can choose the wrong magnetic order, or give one to a crystal that really has none."], "caution": "Some of these results are doubtful; see the notes after them.", "structure": {"cell": {"a": 5.666, "c": 27.812}, "sites": [["Ba", "6c", 0, 0, 0.2123], ["Ba", "6c", 0, 0, 0.372], ["Ni", "3a", 0, 0, 0], ["Fe", "3b", 0, 0, 0.5], ["Fe", "6c", 0, 0, 0.0904], ["O", "18h", 0.1473, 0.8527, 0.9574], ["O", "18h", 0.1653, 0.8347, 0.1263]], "relaxed_in": "r²SCAN+U (U = 2.4 eV on Ni and 2.5 eV on Fe)", "starting_structure": "a calculated one from the Open Quantum Materials Database"}, "values": {"plasma_frequency_eV": 0.86, "rms_fermi_velocity_1e5_m_per_s": 1.64, "resistivity_times_mean_free_path_1e-16_ohm_m2": 114, "lowest_plasma_frequency_eV": 0.71, "highest_plasma_frequency_eV": 0.93, "resistivity_times_mean_free_path_along_best_axis_1e-16_ohm_m2": 104, "resistivity_times_mean_free_path_along_worst_axis_1e-16_ohm_m2": 142, "spin_polarisation_of_current_percent": 100}, "ground_state": {"method": "r²SCAN+U", "program": "dft", "energy_above_hull_meV_per_atom": 9, "magnetic_order": "ferromagnetic", "kind_of_order_is_decided_in_this_method": false}, "notes_on_the_results": {"notes": ["The plasma frequency is 0.93 eV in the ab plane and 0.71 along c, with a root mean square of 0.86.", "The resistivity times λ is 104 × 10⁻¹⁶ Ω m² in the ab plane and 142 along c, with a harmonic mean of 114.", "The mean plasma frequency is 0.86 eV for the majority spin and 0.00 eV for the minority spin, which add in squares. In these sums the two spins have 0.14 and 0.00 states per eV and atom. With one relaxation time, the current's spin polarisation is 100%, in favour of the majority spin.", "In this method it has few carriers, whose number rests on a slight overlap of the bands, so these figures are only rough.", "The remaining notes are on the crystal's structure and ground state.", "The magnetic order is undecided, since the lowest states are too close to rank with confidence.", "The Fe ions lie on a symmetry axis and, by a rough count from the net moment, may have their d level partly filled, and no run started from a Jahn–Teller distortion that alternates from ion to ion. So r²SCAN+U could have missed a gap that needs such a distortion, or an order of the orbitals or charges.", "The crystal comes out as a metal with its U, which suits insulators: a U favours moments, and an order of charges or orbitals that would open a gap can be missed."]}, "run_times": {"this_property": ["r²SCAN+U single point with band energies, 5 runs (20 atoms, 392 k-points, spin-polarised): from 34 s (bands at 35 k-points) to 89 s (bands at 320 k-points) on 16 vCPUs (AMD EPYC), summing to 5.2 min.", "BoltzTraP2, band interpolation and Boltzmann transport, 3 runs (20 atoms, 3 bands): from 3 s (35 irreducible k-points) to 3 s (213 irreducible k-points) on 4 vCPUs (AMD EPYC), summing to 9 s.", "Together these used 84 vCPU-minutes."]}}